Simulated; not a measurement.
{"formula": "Sn5(BF4)F9", "space_group": "P2_1/c", "property": "point defect", "of": {"defect": "interstitial B"}, "method": {"name": "r²SCAN+rVV10 supercell at one k-point, searched from several starting structures in PBEsol, corrected for its size, and set against HSE06's band edges", "program": "VASP 6.6.1, with our DFT code for the band edges and the permittivity, and pydefect 0.10.1 for the correction"}, "notes": ["Charges from +3 to +1 were calculated, in a supercell of 152 atoms whose images lie 13.8 Å apart. There, at one mean-value k-point, away from Γ, VASP relaxed six defect structures with PBEsol, and then, with r²SCAN+rVV10, the best at each charge that the defect held. A relaxation stops, often at its first step in the second functional, once it is predicted to gain under 4 meV more in the first or 8 meV in the second, and that gain is counted. One that runs out of steps may have up to 50 meV left. The size correction (after Kumagai and Oba) uses a static permittivity of 10.8 to 17.4 by axis.", "Only its likeliest places were calculated, so a lower one may have been missed. Only the nearest neighbours are listed, so longer bonds may be left out.", "The remaining notes are on the crystal's structure and ground state.", "The gap of a halide in r²SCAN+rVV10 is typically 25 to 35% too narrow, by our tests."], "caution": "Some of these results are doubtful; see the notes after them.", "structure": {"cell": {"a": 13.453, "b": 7.546, "c": 13.801, "beta": 119.36}, "sites": [["Sn", "4e", 0.0517, 0.109, 0.3423], ["Sn", "4e", 0.1251, 0.5961, 0.5054], ["Sn", "4e", 0.2348, 0.084, 0.6811], ["Sn", "4e", 0.2982, 0.6096, 0.8183], ["Sn", "4e", 0.3791, 0.16, 0.9984], ["B", "4e", 0.4237, 0.6989, 0.1328], ["F", "4e", 0.0132, 0.1396, 0.9541], ["F", "4e", 0.078, 0.0908, 0.6834], ["F", "4e", 0.1179, 0.0162, 0.5026], ["F", "4e", 0.1452, 0.6229, 0.8242], ["F", "4e", 0.1934, 0.0307, 0.1639], ["F", "4e", 0.2017, 0.6952, 0.176], ["F", "4e", 0.2266, 0.1545, 0.0014], ["F", "4e", 0.2713, 0.1677, 0.3666], ["F", "4e", 0.3038, 0.5249, 0.3711], ["F", "4e", 0.3645, 0.6373, 0.6088], ["F", "4e", 0.3555, 0.5749, 0.0509], ["F", "4e", 0.445, 0.6388, 0.2362], ["F", "4e", 0.4741, 0.2244, 0.3688]], "relaxed_in": "r²SCAN+rVV10", "starting_structure": "a calculated one from the Materials Project"}, "values": {"stable_charges": null, "transition_levels": null, "formation_energy_with_fermi_level_at_valence_band_top_eV": null, "formation_energy_with_fermi_level_in_mid_gap_eV": null}, "ground_state": {"method": "r²SCAN+rVV10", "program": "our DFT code", "energy_above_hull_meV_per_atom": 0, "magnetic_order": "none"}, "notes_on_the_results": {"notes": ["The band edges are HSE06's, by our DFT code, 4.9 eV apart. Aligned by the mean electrostatic potential, HSE06's valence-band top lies 0.38 eV below r²SCAN+rVV10's, and its conduction-band bottom 0.36 eV above r²SCAN+rVV10's, whose gap is 4.19 eV with the supercell's settings. These values leave out spin–orbit coupling, which narrows the ground state's gap by 0.03 eV. Unless it is said below, a deep level stays put while those edges move, so its depth changes by that edge's shift.", "The defect's levels aren't settled, since at a charge of +2 the whole cell rearranged. Started from the same rearrangement, the perfect supercell gains nothing that matters in PBEsol, so the rearrangement is the defect's own, and reaches too far for this cell.", "The study goes on without counting those runs of the defect, so none of the numbers below is settled. As the Fermi level rises through the gap, the defect's charge goes from +3 to +1, then 0. (+3/+1) lies 3.17 eV above the valence-band top and 1.76 eV below the conduction-band bottom. It takes more than one electron at once (negative U), and there the charge +2 lies 0.86 eV higher. (+1/0) isn't settled: at a charge of 0, its electron might trap itself in so polar a crystal, and no distortion that would trap it was calculated. It isn't known whether the defect can turn negative.", "At a charge of +3, it has 4 F at 1.40 to 1.43 Å, and 3 F atoms have moved 0.9 to 1.2 Å off their sites. At a charge of +1, it has 3 F at 1.46 Å, and one Sn atom has moved 1.4 Å away from it.", "Formation energy, not settled: 2.47 eV with the Fermi level in mid-gap (−4.92 eV at the valence-band top and 6.17 eV or less at the conduction-band bottom), under the conditions of growth that favour the defect most, with a chemical potential, counted from the element at 0 K, of −1.67 eV for B, in equilibrium with elemental Sn, solid Sn₃(BF₄)F₅ from the Materials Project and solid SnF₂ from our own calculations. Under the conditions that favour it least, it costs 0.86 eV more. Where the energy is below zero, the defect would form until it had moved the Fermi level.", "At a charge of +2 at least one starting structure didn't settle, or rearranged the whole cell, and is left out.", "These further numbers aren't settled. Another state at a charge of +2 isn't counted, since the whole cell rearranged. If it is counted, then by r²SCAN+rVV10's own states, at +3, +2 and +1, the uncounted state at a charge of +2 misses being stable by 0.33 eV. With a calculated band mass of 3.5 free-electron masses, a hydrogen-like model would bind the electron at a charge of 0 by roughly 0.25 eV, though it doesn't hold for so tight an orbit.", "The remaining notes are on the crystal's structure and ground state.", "The crystal's relaxation moved far from the starting structure."], "on_the_method": {"known_error": "This sort of defect wasn't checked systematically, but donors' levels deeper than 0.1 eV were 0.4 eV from measured ones on average, and anion vacancies' 0.6 eV; formation energies were 0.5 eV off for Schottky and Frenkel pairs, nearly all in halides, and a like calculation of neutral oxygen vacancies was 0.8 eV off."}}, "run_times": {"this_property": ["Our DFT code, r²SCAN single point, 2 runs (76 atoms): 9 s (9 k-points) and 35 s (45 k-points) on 16 vCPUs (AMD EPYC).", "Our DFT code, r²SCAN single point with band energies, 4 runs (76 atoms): from 26 s (24 k-points, bands at 4 k-points) to 70 s (9 k-points, bands at 52 k-points) on 16 vCPUs (AMD EPYC), summing to 3.1 min.", "Our DFT code, HSE06 single point with band energies (76 atoms, 9 k-points, bands at 3 k-points): 11 min on 32 vCPUs (AMD EPYC).", "Our DFT code, r²SCAN DFPT Γ-point phonons, permittivity and Born charges with their ground state (76 atoms, 9 k-points, further k-points of its own for the field's response): 6.0 min on 16 vCPUs (AMD EPYC).", "pydefect, finite-size charge corrections, 11 runs: 2 to 3 s each on 4 vCPUs, summing to 27 s.", "Its runs, timed or not, include those on the perfect crystal, and any on an element, but not those behind its hull of competing phases."]}}